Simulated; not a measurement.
{"formula": "ZrSnTe", "space_group": "P4/nmm", "property": "pair of antisites", "of": {"defect": "Sn and Te on each other's sites", "charge": 0}, "method": {"name": "r²SCAN supercell, relaxed in a fixed cell", "program": "dft", "known_error": "It wasn't checked against measurement; in our tests larger cells changed it by up to 0.52 eV, and may change it by more where the two atoms aren't neighbours or leave their sites."}, "notes": ["Two nearby atoms of unlike elements, from among Sn, Te and Zr, were exchanged in a supercell of 48 atoms that repeats every 11.6 Å, and all atoms were relaxed in the fixed cell.", "The values leave out spin–orbit coupling."], "structure": {"origin_choice": 2, "cell": {"a": 4.095, "c": 8.785}, "sites": [["Zr", "2c", 0.25, 0.25, 0.2635], ["Sn", "2a", 0.75, 0.25, 0], ["Te", "2c", 0.25, 0.25, 0.6198]], "relaxed_in": "r²SCAN", "starting_structure": "a calculated one from the Materials Project"}, "values": {"energy_to_exchange_two_nearby_atoms_eV": 1.77}, "ground_state": {"method": "r²SCAN", "program": "dft", "energy_above_hull_meV_per_atom": 0, "magnetic_order": "none"}, "notes_on_the_results": {"notes": ["The cheapest pair is Sn–Te (3.92 Å), whose exchange takes 1.77 eV.", "The mean distance to the atoms that were nearest to each site goes from 2.99 to 3.02 Å with Te on Sn's site (4 Zr and 4 Sn) and from 3.08 to 3.08 Å with Sn on Te's site (5 Zr, which end at 3.04 to 3.19 Å).", "A learned potential (PET-OMat) gave DFT its first guesses, and found no other low minimum by pushing the atoms around this pair, leaving aside any in which it goes back. Also relaxed: Te–Zr (3.13 Å), 5.01 eV higher. That comparison is only on the relaxation's coarser k-points. Further pairs were relaxed only with that potential, which puts Sn–Zr (3.09 Å) and Te–Zr (3.07 Å) higher, though it can misrank them."]}, "run_times": {"this_property": ["The learned potential PET-OMat, relaxations of a supercell with an antisite pair (48 atoms, 4 defect positions): 39 s on 16 vCPUs (AMD EPYC).", "r²SCAN relaxation in a fixed cell, 3 runs (48 atoms, 16 k-points): from 35 s to 44 s (both of those: 4 steps) on 16 vCPUs (AMD EPYC), summing to 2.0 min.", "r²SCAN single point, 5 runs (48 atoms): from 30 s (16 k-points, spin-polarised) to 2.0 min (5×5×5 k-mesh) on 16 vCPUs (AMD EPYC), summing to 5.2 min.", "r²SCAN single point, 2 runs (6 atoms): 6 s (128 k-points) and 17 s (1,000 k-points) on 4 vCPUs (AMD EPYC).", "Together these used 2.1 vCPU-hours.", "Its runs, timed or not, include those on the perfect crystal."]}}